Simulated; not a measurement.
{"formula": "Mg2RhAl6", "space_group": "P-3m1", "property": "plasma frequency and Fermi velocity", "method": {"name": "r²SCAN", "program": "The DFT code and BoltzTraP2 26.3.1", "known_error": "In our tests on 28 metals, its plasma frequencies missed the measured ones by 13% in the median and were mostly too high, most of all in the magnets Fe and FeSn, at 1.7 and 2.6 times the measured."}, "notes": ["BoltzTraP2 interpolated the bands from 394 irreducible k-points. The sums over the Fermi surface are at 300 K, without spin–orbit coupling. The plasma frequency is Drude's, unscreened. All electrons are taken to have one mean free path λ, which isn't calculated. Correlations that make electrons heavier are left out."], "values": {"plasma_frequency_eV": 4.84, "rms_fermi_velocity_1e5_m_per_s": 7.13, "resistivity_times_mean_free_path_1e-16_ohm_m2": 16.1, "lowest_plasma_frequency_eV": 4.21, "highest_plasma_frequency_eV": 5.12, "resistivity_times_mean_free_path_along_best_axis_1e-16_ohm_m2": 14.5, "resistivity_times_mean_free_path_along_worst_axis_1e-16_ohm_m2": 20.5}, "structure": {"cell": {"a": 5.379, "c": 6.275}, "sites": [["Mg", "2d", "1/3", "2/3", 0.0807], ["Rh", "1a", 0, 0, 0], ["Al", "6i", 0.1669, 0.8331, 0.6758]], "relaxed_in": "r²SCAN", "starting_structure": "a calculated one from the Alexandria database"}, "ground_state": {"method": "r²SCAN", "program": "dft", "energy_above_hull_meV_per_atom": 80, "magnetic_order": "none"}, "notes_on_the_results": {"notes": ["The plasma frequency is 5.12 eV in the ab plane and 4.21 along c, with a root mean square of 4.84. On their own k-mesh, these sums have 0.31 states per eV and atom at the Fermi level.", "The resistivity times λ is 14.5 × 10⁻¹⁶ Ω m² in the ab plane and 20.5 along c, with a harmonic mean of 16.1."]}, "run_times": {"this_property": ["r²SCAN single point with band energies (9 atoms, 448 k-points, bands at 62 k-points): 17 s on 4 vCPUs (AMD EPYC).", "r²SCAN single point with band energies, 4 runs (9 atoms, 448 k-points): from 5 s (bands at 165 k-points) to 9 s (bands at 320 k-points) on 16 vCPUs (AMD EPYC), summing to 30 s.", "BoltzTraP2, band interpolation and Boltzmann transport, 3 runs (9 atoms, 5 bands): from 8 s (62 irreducible k-points) to 9 s (394 irreducible k-points) on 4 vCPUs (Intel Xeon), summing to 25 s.", "Together these used 11 vCPU-minutes."]}}